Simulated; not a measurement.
{"formula": "Eu2MgSi2O7", "space_group": "P-42_1m", "property": "band gap and magnetic moments under pressure", "method": {"name": "r²SCAN, from cells of slightly less and more volume with the shape and atoms relaxed, at 0 K", "program": "dft", "known_error": "In our tests of r²SCAN on nine mostly stiff crystals without moments, the gap's dE/d ln V was on average 1.0 eV from the measured one and its dE/dP 7 meV per GPa, though a soft crystal's error per GPa can be many times that, and those tests say nothing of a magnet's slopes."}, "notes": ["The remaining notes are on the crystal's structure and ground state.", "r²SCAN can make the volume of a compound of divalent Eu 5% too small.", "r²SCAN puts europium's filled 4f states too high, so the real gap may be much wider than r²SCAN's.", "r²SCAN can choose the wrong magnetic order, or give one to a crystal that really has none."], "caution": "Some of these results are doubtful; see the notes after them.", "values": {"gap_slope_with_pressure_meV_per_GPa": -6.5, "gap_slope_with_log_volume_eV": 0.62, "least_direct_gap_slope_with_log_volume_eV": 0.63, "log_moment_slope_with_log_volume": 0.01, "hydrostatic_bulk_modulus_GPa": 95.6}, "structure": {"cell": {"a": 7.999, "c": 5.15}, "sites": [["Eu", "4e", 0.1644, 0.6644, 0.4912], ["Mg", "2a", 0, 0, 0], ["Si", "4e", 0.3608, 0.8608, 0.0557], ["O", "2c", 0, 0.5, 0.8395], ["O", "4e", 0.359, 0.859, 0.744], ["O", "8f", 0.0795, 0.1896, 0.801]], "relaxed_in": "r²SCAN", "starting_structure": "a measured one from the Crystallography Open Database"}, "ground_state": {"method": "r²SCAN", "program": "dft", "energy_above_hull_meV_per_atom": 0, "band_gap_eV": 0.16, "magnetic_order": "ferromagnetic", "kind_of_order_is_decided_in_this_method": false}, "notes_on_the_results": {"notes": ["With 1% less and more volume (steps of 0.01 in ln V), and the shape and atoms relaxed, in the same magnetic order, the pressure changes by +0.98 and −0.94 GPa, which is a bulk modulus of 95.6 GPa. Each 1% of volume changes a by 0.31% and c by 0.39%.", "The r²SCAN gap changes by −6 meV when squeezed and by +6 meV when stretched, so dE/d ln V is 0.62 eV and dE/dP is −6.5 meV per GPa.", "The gap stays direct, so the least direct gap has nearly the same slope.", "The integral of the spin density's size, which is 1.18 μB per atom, changes by −0.01% when squeezed and by +0.01% when stretched, so d ln m/d ln V is 0.01. The net moment doesn't change.", "A slope of under 1 eV in the volume is within the method's error, so even its sign is unsure.", "The remaining notes are on the crystal's structure and ground state.", "The magnetic order is undecided, since the lowest states are too close to rank with confidence.", "The gap depends on the order: in r²SCAN and on the same k-points, another state, with opposed spins and no net moment, has a gap that is 0.12 eV wider."]}, "run_times": {"this_property": ["r²SCAN relaxation in a fixed cell, 5 runs (24 atoms, 175 k-points, spin-polarised): from 40 s (1 step) to 90 s (2 steps) on 16 vCPUs, summing to 5.7 min.", "r²SCAN single point with band energies, 3 runs (24 atoms, 175 k-points, bands at 68 k-points, spin-polarised): 46 s to 1.8 min each on 16 vCPUs, summing to 3.4 min.", "Together these used 2.4 vCPU-hours."]}}